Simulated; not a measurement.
{"formula": "Li2ZrP2", "space_group": "P-3m1", "property": "electric field gradients and quadrupole couplings", "method": {"name": "r²SCAN", "program": "dft", "known_error": "In our tests on 74 crystals, 83 quadrupole couplings of various elements lay typically 10% from the measured ones, and within 25% four times in five, though small ones can be far off."}, "notes": ["The gradients are for atoms at rest. Vzz is the tensor's principal value of largest size. A coupling is the size of eQVzz/h, for the isotope's tabulated quadrupole moment Q (Stone, IAEA, INDC(NDS)-0833, 2021)."], "caution": "Some of these results are doubtful; see the notes after them.", "structure": {"cell": {"a": 3.866, "c": 6.595}, "sites": [["Li", "2d", "1/3", "2/3", 0.3755], ["Zr", "1a", 0, 0, 0], ["P", "2d", "1/3", "2/3", 0.7736]], "relaxed_in": "r²SCAN", "starting_structure": "a calculated one, made by putting other elements into a structure from the Materials Project or the Crystallography Open Database and relaxing it with the learned potential PET-OMat"}, "values": {"sites": {"Li": {"Vzz_1e21_V_per_m2": 0.0}, "Zr": {"Vzz_1e21_V_per_m2": -2.24, "asymmetry": 0.0, "isotope": "91Zr", "quadrupole_coupling_size_MHz": 9.54, "highest_NQR_line_MHz": 2.86}, "P": {"Vzz_1e21_V_per_m2": -0.16, "asymmetry": 0.0}}}, "ground_state": {"method": "r²SCAN", "program": "dft", "energy_above_hull_meV_per_atom": 0, "magnetic_order": "none"}, "notes_on_the_results": {"notes": ["At Li, Vzz is under 0.005 in size, and is counted as zero.", "At Zr and P, a coarser mesh of k-points may change the gradient by up to a quarter, or by 0.04 × 10²¹ V/m² where it is small.", "The remaining notes are on the crystal's structure and ground state.", "The ground state's bands, in r²SCAN, touch or overlap only slightly, and that functional can close a real gap."]}, "run_times": {"this_property": ["r²SCAN single point with electric field gradients (5 atoms, 5,616 k-points): 6 s on 16 vCPUs (Intel Xeon).", "r²SCAN single point with electric field gradients (5 atoms, 2,890 k-points): 6 s on 4 vCPUs (AMD EPYC).", "Together these used 2.0 vCPU-minutes."]}}